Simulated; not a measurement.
{"formula": "LaSbTe", "space_group": "Pnma", "property": "band gap", "method": {"name": "HSE06, without phonons or spin–orbit coupling, but for the values that name the coupling", "program": "dft", "known_error": "In our tests on 27 semiconductors to which it gave under 1 eV, HSE06 missed the measured gap by 0.2 eV on average."}, "notes": ["HSE06's band edges were sought on its k-mesh, at points where the ground state's bands lie at or near their edges, and where its own levels pointed to a narrower gap. So a place that symmetry doesn't fix is usually taken from those bands, and is only rough.", "The change that spin–orbit coupling makes to the gap is from HSE06 made self-consistent with it.", "Coordinates of k are in the reciprocal axes of the conventional cell."], "caution": "The crystal's structure or ground state is in some doubt; see the notes after the results.", "values": {"band_gap_eV": 0.43, "gap_type": "indirect", "valence_top_at": "near k = (0.33, 0, 0)", "conduction_bottom_at": "Γ", "least_direct_gap_eV": 0.82, "least_direct_gap_at": "near k = (0.01, 0, 0.17)", "band_gap_with_spin_orbit_eV": 0.38, "least_direct_gap_with_spin_orbit_eV": 0.78}, "structure": {"cell": {"a": 8.095, "b": 4.362, "c": 10.679}, "sites": [["La", "4c", 0.2145, 0.25, 0.1569], ["Sb", "4c", 0.1039, 0.25, 0.4575], ["Te", "4c", 0.0891, 0.25, 0.8442]], "relaxed_in": "r²SCAN+rVV10", "starting_structure": "a calculated one from the Alexandria database"}, "ground_state": {"method": "r²SCAN+rVV10", "program": "dft", "energy_above_hull_meV_per_atom": 28, "band_gap_eV": 0.33, "band_gap_with_spin_orbit_eV": 0.29, "magnetic_order": "none"}, "notes_on_the_results": {"notes": ["At their nearest, the two edges' k-points lie 0.26 Å⁻¹ apart.", "The remaining notes are on the crystal's structure and ground state.", "The crystal lies 28 meV per atom above another structure of this formula, one from the Materials Project in space group P4/nmm."]}, "run_times": {"this_property": ["HSE06 single point with band energies, 2 runs (12 atoms): 23 s (12 k-points, bands at 2 k-points) and 42 s (54 k-points, bands at 5 k-points) on 16 vCPUs (Intel Xeon).", "HSE06+SOC single point with band energies (12 atoms, 12 k-points, bands at 2 k-points): 1.9 min on 32 vCPUs (Intel Xeon).", "Together these used 78 vCPU-minutes."]}}